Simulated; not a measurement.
{"material": "amorphous SiO₂/largely crystalline HfO₂ with an oxide layer of 75% Mg and 25% Ta", "family": "dipole layers between amorphous silica and largely crystalline hafnia", "design": {"dopant": "Mg", "codopant": "Ta", "share": 25}, "added_cations_1e14_per_cm2": {"Mg": 5.44, "Ta": 1.81}, "method": "Learned potentials made this structure. NEP89 quenched the two films, and PET-MAD relaxed them, and then, with every mass set to 25 u, melted the middle of the stack at 5000 K, held it at 3200 K for 4.5 ps, cooled it to 1400 K in 9 ps and then to 100 K, and relaxed it. r²SCAN at 500 eV (PAW, Γ point, dipole correction) then relaxed it for up to 12 steps, towards 0.12 eV/Å. Atoms tagged 0 stayed where the potentials put them, and those tagged 2 moved as one body. The undoped stacks' and crystalline oxides' values were calculated beforehand in the DFT code, with the same PAW files. A threshold shift is the vacuum step of a blank, which is the same stack with a layer of HfO₂, less this stack's.", "check_against_measurements": "This method missed its check: for six elements, differences between mean shifts were 0.32 V off, where 0.25 was allowed and predicting no change gives 0.44. That supports a large change's direction, and not its size. The other quantities are unchecked.", "limits": "There is no silicon channel, gate metal or fixed charge, and the layer was put at the interface by hand. The potentials have no explicit long-range electrostatics. PET-MAD's energies favour large dipoles more than r²SCAN's do, so it probably exaggerates differences between layers. The slab's free faces can set its gap. The melt's height is fixed by an assumed volume for each oxide, which the added thickness mostly repeats.", "note": "This is one small glass. Its step scatters from glass to glass by 0.6 to 1.2 V, depending on the layer, so only the mean of many is a prediction. A state's shares are as the DFT code divides it among the atoms, and another division would give other shares.", "zero_of_the_shifts": "The blank only adds HfO₂ to HfO₂, which should shift nothing, yet its vacuum step lies 0.26 ± 0.05 V from that of the stack with no layer, for an unknown cause. So the zero of these shifts is unsure by about that much, and those from the blank were mostly more negative than the measured ones.", "threshold_shift_of_all_cells_V": {"mean": -0.267, "standard_error": 0.081, "cells": 128, "mean_from_the_stack_with_no_layer": -0.003}, "r2SCAN": {"vacuum_step_hafnia_less_silica_eV": -2.856, "slab_gap_eV": 3.192, "highest_filled_state_shares": {"Si": 0.04, "O": 0.94, "Hf": 0.0, "Mg": 0.01, "Ta": 0.01}, "lowest_empty_state_shares": {"Si": 0.0, "O": 0.4, "Hf": 0.59, "Mg": 0.0, "Ta": 0.0}, "threshold_shift_V": 1.024, "largest_force_left_eV_per_angstrom": 0.093, "dopants": {"Mg": {"effective_coordination_number": 4.26, "oxygen_bond_angstrom": 2.045, "share_of_its_oxygens_on_Si": 0.75, "share_of_its_oxygens_on_Hf": 0.3}, "Ta": {"effective_coordination_number": 4.56, "oxygen_bond_angstrom": 1.903, "share_of_its_oxygens_on_Si": 0.56, "share_of_its_oxygens_on_Hf": 0.22}}, "Si_O_Si_bridges": 39, "oxygens_on_one_Si": 18, "O_O_bonds": 0}, "structure_from_the_learned_potentials": {"cell_angstrom": [10.5, 10.5, 29.0], "elements": "Si O O O O Si O Si O O O O O O O O Si O O O O Si Si O Si Si Si Si O O O O O O O O O Si O O O Si Si O O O Si O Si Si Si Si O O Si O O O O O O O Si Si O O Si Si O Si O O Hf O O O Hf O O Hf O Hf Hf Hf O O O Hf Hf Hf O O O O O O O O O O O Hf O Hf Hf O O O Hf Hf O Hf O Hf O O O O O Hf Hf O O O O O Hf O O O O Hf Hf O Hf O O O O O O O Hf Hf O Mg O Mg O Mg O Mg Mg O O O O O Ta O Ta Mg O", "tags": "1111100110011010000000000111011101111111110010011001101101101011000000012121111111212112121212121221222211211111112122222122211122122111222212221111111111111111111", "positions_angstrom": [[0.962, 9.569, 11.608], [5.484, 4.394, 11.684], [5.755, 8.763, 14.589], [4.147, 6.159, 10.414], [3.926, 0.155, 10.418], [8.188, 0.898, 7.032], [1.486, 5.811, 5.383], [3.517, 0.186, 11.96], [0.166, 8.286, 12.169], [5.612, 6.841, 7.379], [10.018, 4.666, 8.642], [8.334, 1.748, 11.495], [8.894, 4.969, 14.561], [2.063, 1.444, 8.003], [8.603, 8.893, 10.76], [3.98, 1.221, 6.054], [5.26, 0.381, 6.625], [0.76, 6.857, 7.698], [5.217, 0.581, 8.225], [10.128, 4.132, 6.136], [8.543, 2.496, 7.358], [6.962, 6.324, 8.178], [1.515, 7.2, 6.292], [6.756, 0.891, 6.22], [4.861, 9.972, 9.334], [2.711, 5.756, 11.091], [9.972, 1.691, 11.287], [5.446, 1.731, 16.409], [9.312, 0.175, 6.057], [2.397, 9.596, 12.406], [6.527, 6.808, 11.736], [0.168, 2.93, 12.074], [3.102, 7.544, 6.506], [8.87, 2.767, 13.755], [1.697, 1.892, 14.696], [4.902, 10.434, 12.741], [6.233, 9.451, 9.973], [7.727, 1.903, 13.013], [1.38, 10.076, 10.118], [10.433, 1.641, 9.716], [6.528, 5.494, 9.495], [5.392, 3.996, 13.236], [1.259, 4.335, 6.096], [4.125, 8.691, 8.64], [1.565, 5.878, 9.93], [7.865, 5.227, 7.312], [2.407, 1.551, 6.372], [8.29, 7.564, 13.714], [9.002, 6.602, 14.894], [0.943, 5.465, 8.519], [9.067, 4.085, 7.391], [7.745, 9.156, 9.435], [7.42, 0.31, 13.563], [0.387, 9.993, 7.922], [5.876, 10.272, 13.988], [2.797, 1.588, 12.232], [1.448, 0.438, 5.676], [10.41, 0.299, 12.059], [5.972, 5.166, 14.206], [7.754, 7.709, 8.611], [0.857, 4.363, 13.87], [8.077, 10.421, 8.377], [5.664, 5.777, 10.841], [9.791, 4.171, 13.289], [0.643, 8.482, 5.739], [5.111, 9.277, 6.3], [0.287, 9.986, 6.299], [4.492, 8.036, 7.184], [2.027, 2.975, 5.639], [0.948, 0.635, 8.923], [1.867, 4.512, 7.599], [9.645, 5.429, 12.241], [8.519, 9.802, 22.079], [5.793, 0.655, 17.663], [4.638, 9.795, 23.565], [6.054, 9.848, 19.814], [10.12, 1.022, 19.404], [3.527, 9.654, 19.926], [10.348, 10.042, 14.686], [2.249, 6.316, 18.383], [6.426, 4.708, 17.86], [4.93, 8.069, 19.494], [0.684, 1.04, 23.176], [2.222, 9.657, 18.216], [7.404, 1.053, 21.796], [8.741, 8.214, 18.06], [1.06, 7.94, 17.973], [5.936, 1.048, 23.189], [7.599, 6.42, 18.149], [3.276, 6.286, 22.085], [6.195, 8.244, 17.747], [1.829, 9.788, 23.603], [8.892, 4.53, 17.95], [4.638, 6.289, 23.566], [3.568, 6.378, 19.966], [1.83, 6.285, 23.604], [3.685, 4.801, 18.012], [7.083, 6.301, 23.617], [1.833, 2.786, 23.602], [8.821, 6.307, 19.851], [4.688, 4.545, 21.601], [0.686, 8.038, 23.18], [4.684, 1.043, 21.604], [0.685, 4.538, 23.179], [2.605, 3.028, 18.079], [0.708, 0.565, 17.364], [4.641, 2.797, 23.558], [6.808, 2.643, 16.297], [7.611, 2.96, 18.236], [10.168, 8.023, 19.498], [1.22, 4.619, 17.875], [4.749, 1.021, 19.515], [0.767, 9.84, 19.666], [10.276, 4.479, 19.428], [9.931, 1.052, 21.592], [3.593, 2.951, 19.884], [9.936, 8.046, 21.596], [4.688, 8.037, 21.607], [9.888, 9.801, 23.55], [5.935, 4.548, 23.191], [8.521, 6.301, 22.085], [3.622, 8.003, 17.869], [7.406, 8.049, 21.799], [7.084, 2.799, 23.611], [7.081, 9.799, 23.608], [8.762, 9.824, 19.976], [5.051, 4.639, 19.455], [6.121, 6.417, 19.657], [2.157, 1.038, 21.788], [9.89, 6.296, 23.558], [8.858, 2.814, 19.933], [8.519, 2.802, 22.08], [3.274, 9.789, 22.086], [0.836, 6.242, 19.817], [7.466, 9.804, 18.392], [3.079, 1.01, 18.395], [9.933, 4.55, 21.595], [2.162, 8.036, 21.795], [7.406, 4.555, 21.8], [2.158, 4.537, 21.79], [8.527, 1.062, 18.042], [9.892, 2.798, 23.552], [5.937, 8.045, 23.194], [3.274, 2.789, 22.081], [2.726, 9.754, 16.103], [8.611, 7.057, 11.644], [2.612, 4.157, 11.497], [9.22, 9.387, 13.188], [6.055, 2.722, 19.486], [7.218, 4.533, 15.569], [0.014, 7.017, 15.005], [4.692, 8.849, 16.301], [6.342, 7.071, 13.657], [2.478, 6.574, 12.412], [4.127, 2.561, 16.735], [0.847, 2.632, 19.305], [5.287, 0.682, 15.195], [6.303, 2.62, 13.282], [1.217, 0.326, 15.534], [7.853, 6.486, 16.107], [2.189, 3.191, 13.044], [0.783, 6.65, 13.224], [3.9, 3.62, 13.774]]}, "structure_after_r2SCAN": {"cell_angstrom": [10.5, 10.5, 29.0], "elements": "Si O O O O Si O Si O O O O O O O O Si O O O O Si Si O Si Si Si Si O O O O O O O O O Si O O O Si Si O O O Si O Si Si Si Si O O Si O O O O O O O Si Si O O Si Si O Si O O Hf O O O Hf O O Hf O Hf Hf Hf O O O Hf Hf Hf O O O O O O O O O O O Hf O Hf Hf O O O Hf Hf O Hf O Hf O O O O O Hf Hf O O O O O Hf O O O O Hf Hf O Hf O O O O O O O Hf Hf O Mg O Mg O Mg O Mg Mg O O O O O Ta O Ta Mg O", "tags": "1111100110011010000000000111011101111111110010011001101101101011000000012121111111212112121212121221222211211111112122222122211122122111222212221111111111111111111", "positions_angstrom": [[1.029, 9.806, 11.678], [5.537, 4.593, 11.728], [5.905, 9.088, 14.436], [4.26, 6.358, 10.341], [3.992, 0.124, 10.489], [8.188, 0.898, 7.032], [1.486, 5.811, 5.383], [3.567, 0.463, 11.977], [0.237, 8.541, 12.247], [5.612, 6.841, 7.379], [10.018, 4.666, 8.642], [8.442, 2.089, 11.462], [8.988, 5.273, 14.562], [2.063, 1.444, 8.003], [8.682, 9.001, 10.69], [3.98, 1.221, 6.054], [5.26, 0.381, 6.625], [0.76, 6.857, 7.698], [5.217, 0.581, 8.225], [10.128, 4.132, 6.136], [8.543, 2.496, 7.358], [6.962, 6.324, 8.178], [1.515, 7.2, 6.292], [6.756, 0.891, 6.22], [4.861, 9.972, 9.334], [2.805, 6.026, 10.996], [10.075, 1.923, 11.248], [5.894, 2.164, 16.381], [9.312, 0.175, 6.057], [2.421, 9.958, 12.561], [6.639, 6.958, 11.674], [0.336, 3.156, 11.981], [3.102, 7.544, 6.506], [9.054, 3.042, 13.728], [1.858, 2.111, 14.574], [4.92, 10.965, 12.867], [6.243, 9.446, 9.964], [7.88, 2.227, 12.986], [1.435, 10.156, 10.153], [10.469, 1.704, 9.682], [6.574, 5.493, 9.502], [5.472, 4.248, 13.286], [1.259, 4.335, 6.096], [4.125, 8.691, 8.64], [1.615, 5.952, 9.888], [7.865, 5.227, 7.312], [2.407, 1.551, 6.372], [8.397, 7.836, 13.657], [9.157, 6.916, 14.82], [0.943, 5.465, 8.519], [9.067, 4.085, 7.391], [7.756, 9.17, 9.407], [7.572, 0.622, 13.491], [0.387, 9.993, 7.922], [6.037, 10.628, 13.943], [2.841, 1.884, 11.996], [1.448, 0.438, 5.676], [10.45, 0.534, 12.075], [6.017, 5.474, 14.218], [7.754, 7.709, 8.611], [0.97, 4.603, 13.851], [8.077, 10.421, 8.377], [5.746, 5.922, 10.819], [9.899, 4.46, 13.309], [0.643, 8.482, 5.739], [5.111, 9.277, 6.3], [0.287, 9.986, 6.299], [4.492, 8.036, 7.184], [2.027, 2.975, 5.639], [0.948, 0.635, 8.923], [1.867, 4.512, 7.599], [9.756, 5.674, 12.231], [9.082, 10.362, 22.026], [6.287, 1.225, 17.71], [5.202, 10.355, 23.513], [6.598, 10.385, 19.804], [10.633, 1.554, 19.322], [4.069, 10.218, 19.873], [10.469, 10.315, 14.814], [2.753, 6.864, 18.352], [6.888, 5.196, 17.782], [5.458, 8.63, 19.429], [1.248, 1.601, 23.124], [2.705, 10.211, 18.184], [7.967, 1.613, 21.743], [9.21, 8.715, 18.021], [1.538, 8.481, 17.944], [6.499, 1.608, 23.137], [8.109, 6.923, 18.103], [3.84, 6.846, 22.032], [6.65, 8.847, 17.685], [2.393, 10.348, 23.551], [9.367, 5.09, 17.932], [5.202, 6.85, 23.514], [4.105, 6.919, 19.916], [2.394, 6.846, 23.551], [4.187, 5.341, 17.948], [7.647, 6.862, 23.565], [2.397, 3.347, 23.55], [9.36, 6.845, 19.823], [5.252, 5.106, 21.549], [1.25, 8.599, 23.128], [5.248, 1.603, 21.552], [1.249, 5.098, 23.127], [3.105, 3.575, 17.992], [1.102, 1.021, 17.347], [5.205, 3.358, 23.506], [7.233, 3.085, 16.251], [8.104, 3.48, 18.183], [10.664, 8.572, 19.444], [1.717, 5.178, 17.827], [5.246, 1.57, 19.474], [1.298, 10.387, 19.654], [10.787, 5.027, 19.37], [10.495, 1.613, 21.54], [4.11, 3.5, 19.808], [10.499, 8.607, 21.544], [5.252, 8.598, 21.554], [10.452, 10.362, 23.498], [6.499, 5.108, 23.139], [9.085, 6.862, 22.032], [4.096, 8.552, 17.847], [7.97, 8.61, 21.747], [7.648, 3.359, 23.559], [7.645, 10.359, 23.556], [9.3, 10.361, 19.91], [5.553, 5.174, 19.393], [6.643, 6.953, 19.567], [2.721, 1.598, 21.736], [10.453, 6.856, 23.505], [9.387, 3.362, 19.875], [9.083, 3.362, 22.028], [3.838, 10.349, 22.034], [1.365, 6.788, 19.788], [7.956, 10.341, 18.343], [3.564, 1.554, 18.335], [10.497, 5.11, 21.543], [2.726, 8.597, 21.742], [7.97, 5.115, 21.748], [2.722, 5.098, 21.737], [9.004, 1.603, 17.994], [10.455, 3.358, 23.5], [6.501, 8.606, 23.141], [3.838, 3.35, 22.029], [3.035, 10.154, 16.056], [8.724, 7.266, 11.601], [2.775, 4.47, 11.517], [9.353, 9.64, 13.286], [6.584, 3.278, 19.472], [7.284, 5.014, 15.624], [0.171, 7.306, 14.925], [5.049, 9.352, 16.222], [6.444, 7.363, 13.548], [2.566, 6.942, 12.252], [4.594, 3.055, 16.633], [1.358, 3.166, 19.209], [5.689, 0.914, 15.346], [6.475, 2.931, 13.372], [1.436, 0.601, 15.499], [8.075, 6.927, 16.078], [2.279, 3.425, 12.949], [0.922, 6.892, 13.159], [3.993, 3.789, 13.78]]}, "run_times": ["melt and quench of 2 cells with the learned potential PET-MAD, 64 runs (163 atoms): 2,509 to 5,820 s each on 4 vCPUs (AMD EPYC, Intel Xeon).", "r²SCAN relaxation, 128 runs (163 atoms): 96 to 949 s each on 16 vCPUs (AMD EPYC, Intel Xeon).", "HSE06 single point, 4 runs (163 atoms): 372 to 1,101 s each on 16 vCPUs (AMD EPYC, Intel Xeon)."]}